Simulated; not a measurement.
{"formula": "CaFeRhGe2", "space_group": "I-4m2", "property": "electric field gradients and quadrupole couplings", "method": {"name": "r²SCAN", "program": "dft", "known_error": "In our tests on 74 crystals, none a known magnet or with a U, 83 quadrupole couplings lay typically 10% from the measured ones, but small ones can be far off, and in four salts with nearly degenerate d orbitals Fe's Mössbauer splittings were mostly 1.6 to 3 times too large."}, "notes": ["The gradients are for atoms at rest. Vzz is the tensor's principal value of largest size. A coupling is the size of eQVzz/h, for the isotope's tabulated quadrupole moment Q (Stone, IAEA, INDC(NDS)-0833, 2021).", "The remaining notes are on the crystal's structure and ground state.", "r²SCAN puts the magnetic metals Cr, Fe and Co too low in energy beside many of their compounds, so one that has been made can seem unstable, most of all where that element is among its competing phases.", "r²SCAN can give a metal moments that are too large, or that the real one lacks, and can choose the wrong order."], "caution": "Some of these results are doubtful; see the notes after them.", "structure": {"cell": {"a": 4.046, "c": 10.683}, "sites": [["Ca", "2a", 0, 0, 0], ["Fe", "2c", 0, 0.5, 0.25], ["Rh", "2d", 0, 0.5, 0.75], ["Ge", "4e", 0, 0, 0.3786]], "relaxed_in": "r²SCAN", "starting_structure": "a calculated one, made by putting other elements into a structure from the Materials Project or the Crystallography Open Database and relaxing it with the learned potential PET-OMat"}, "values": {"sites": {"Ca": {"Vzz_1e21_V_per_m2": -1.42, "asymmetry": 0.26, "Vzz_axis": "along c", "isotope": "43Ca", "quadrupole_coupling_size_MHz": 1.4, "highest_NQR_line_MHz": 0.298}, "Fe": {"Vzz_1e21_V_per_m2": -1.9, "asymmetry": 0.37}, "Rh": {"Vzz_1e21_V_per_m2": 1.02, "asymmetry": 0.79}, "Ge": {"Vzz_1e21_V_per_m2": 6.31, "asymmetry": 0.77, "isotope": "73Ge", "quadrupole_coupling_size_MHz": 29.9, "highest_NQR_line_MHz": 4.73}}}, "ground_state": {"method": "r²SCAN", "program": "dft", "energy_above_hull_meV_per_atom": 53, "magnetic_order": "antiferromagnetic"}, "notes_on_the_results": {"notes": ["At Fe, Rh and Ge, a coarser mesh of k-points may change the gradient by up to a quarter, or by 0.04 × 10²¹ V/m² where it is small.", "The gradients are those of the magnetic state, whose order, uneven filling of the orbitals or slight distortion can give a site a gradient or an asymmetry that the structure's symmetry forbids. Where it makes a site's atoms differ, the largest is given. Vzz runs from +4.88 to +6.31 at Ge. An NQR line leaves out the hyperfine field of that order, which would split it.", "The remaining notes are on the crystal's structure and ground state.", "In its magnetic order, a distortion strains the crystal by up to 0.8% and shifts atoms by up to 0.01 Å, which is averaged out in the structure that is given."]}, "run_times": {"this_property": ["r²SCAN single point with electric field gradients, 2 runs (10 atoms, spin-polarised): 1.7 min (1,152 k-points) and 3.1 min (2,304 k-points) on 16 vCPUs (AMD EPYC)."]}}